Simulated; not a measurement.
{"formula": "Co2(SO4)3", "space_group": "Pbcn", "property": "altermagnetism and spin splitting", "method": {"name": "r²SCAN+U (U = 2.3 eV on Co)", "program": "dft", "known_error": "Its classing of a given order agreed with a second analysis for all 137 antiferromagnets in our tests, so it is as sure as the calculated order and structure."}, "notes": ["These values belong to the calculated collinear order, which may well not be the real one, and another order would have others.", "The remaining notes are on the crystal's structure and ground state.", "In our tests on oxides, the gap in r²SCAN with a U missed measured ones by 0.5 eV on average, and was about as often too wide as too narrow.", "r²SCAN+U can choose the wrong magnetic order, or give one to a crystal that really has none."], "structure": {"cell": {"a": 11.598, "b": 8.446, "c": 8.452}, "sites": [["Co", "8d", 0.1225, 0.2495, 0.047], ["S", "4c", 0, 0.5238, 0.25], ["S", "8d", 0.1491, 0.0916, 0.3877], ["O", "8d", 0.0292, 0.1396, 0.4075], ["O", "8d", 0.0415, 0.3789, 0.88], ["O", "8d", 0.0961, 0.4209, 0.1955], ["O", "8d", 0.1574, 0.0848, 0.8999], ["O", "8d", 0.194, 0.1328, 0.2302], ["O", "8d", 0.2196, 0.1631, 0.5133]], "relaxed_in": "r²SCAN+U (U = 2.3 eV on Co)", "starting_structure": "a calculated one from the Alexandria database"}, "values": {"is_altermagnet": false, "largest_spin_moment_within_a_sphere_μB": 3.05, "best_other_order_less_best_altermagnet_meV_per_magnetic_atom": -3.8}, "ground_state": {"method": "r²SCAN+U", "program": "dft", "energy_above_hull_meV_per_atom": 38, "magnetic_order": "antiferromagnetic", "kind_of_order_is_decided_in_this_method": false}, "notes_on_the_results": {"notes": ["In the calculated order, spins are parallel out to 4.45 Å, and opposed in 2/3 of the Co–Co pairs at 5.16 Å and in none at 5.77 Å. The real crystal's pattern can be another.", "It isn't an altermagnet, since an inversion takes one spin's atoms to the other's, which makes the two spins' bands the same at every k-point. Of the orders that were searched, the best altermagnet lies 3.8 meV per Co higher. That compares the best order of each sort on the structure and k-points of the search's rougher runs, and so leaves out what each gains by relaxing.", "The remaining notes are on the crystal's structure and ground state.", "Another structure of this formula, one built by analogy with a form of Fe₂S₃O₁₂, in space group P-1, lies 8 meV per atom below the crystal."]}}